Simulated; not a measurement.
{"formula": "C24H20Mn3N10O10", "space_group": "P-1", "property": "orbital make-up of the electronic states", "method": {"name": "r²SCAN+rVV10, with Löwdin's projections of the states", "program": "our DFT code", "known_error": "In our tests on 61 crystals, our DFT code and VASP agreed within 0.05 eV on a centre and 1 point on a share nine times in ten, but another choice of orbitals often changes a share by 10 to 60% of itself, and typically moves a centre by 0.1 eV, or by 0.3 for an early metal's d and 0.7 for a metal's p."}, "notes": ["Our DFT code projects the states on free atoms' orbitals, made orthogonal by Löwdin's method, and our own script averages over energy, so counts and shares are approximate.", "A shell's centre is the mean energy of the middle 80% of its filled states, over all its element's atoms, and its marks are the means around their 10% and 90% points. Its count includes its share of the bonds, so a formally empty shell has one too.", "What a shell has below the lowest energy that is counted, as in the 2s bands of N, O and F, is left out, so its count can be short.", "Energies are from the valence-band top, and states are counted down to −12 eV. A shell may have gaps between its marks, so its centre is a mean and needn't be a level. Weight in a distant band can pull a mark far out, and the centre too.", "The shares of the highest filled and the lowest empty state are means over any states that are degenerate with them. Those within 0.3 eV can differ, since a flatter band nearby can outweigh that state.", "The rest of the states lies in shells that aren't named, such as most elements' outer s, or in no orbital, as between the atoms. Most metals' empty p shells aren't projected on, so their neighbours' counts and shares take in part of that weight.", "The remaining notes are on the crystal's structure and ground state.", "r²SCAN makes azides too stable beside N₂. So an azide can seem stable though the real one would release energy by giving off N₂.", "Without a U, the gap in r²SCAN+rVV10 of a compound with moments on an open d shell can be several times too narrow.", "r²SCAN+rVV10 can choose the wrong magnetic order, or give one to a crystal that really has none."], "caution": "The crystal's structure or ground state is in some doubt; see the notes after the results.", "structure": {"cell": {"a": 6.427, "b": 10.026, "c": 11.469, "alpha": 72.08, "beta": 75.03, "gamma": 86.02}, "sites": [["Mn", "1a", 0, 0, 0], ["Mn", "2i", 0.2694, 0.1637, 0.1801], ["C", "2i", 0.0095, 0.4918, 0.6664], ["C", "2i", 0.0179, 0.3827, 0.305], ["C", "2i", 0.0814, 0.6293, 0.2416], ["C", "2i", 0.1455, 0.0212, 0.7032], ["C", "2i", 0.194, 0.6209, 0.123], ["C", "2i", 0.2122, 0.4906, 0.1021], ["C", "2i", 0.2771, 0.084, 0.467], ["C", "2i", 0.2709, 0.1138, 0.5786], ["C", "2i", 0.3037, 0.7465, 0.0222], ["C", "2i", 0.3786, 0.2337, 0.5706], ["C", "2i", 0.4858, 0.2793, 0.346], ["C", "2i", 0.4873, 0.3172, 0.4522], ["O", "2i", 0.0289, 0.9272, 0.7008], ["O", "2i", 0.1643, 0.0463, 0.8017], ["O", "2i", 0.2639, 0.8655, 0.0403], ["O", "2i", 0.3945, 0.952, 0.2088], ["O", "2i", 0.434, 0.7274, 0.9265], ["N", "2i", 0.1286, 0.3732, 0.1915], ["N", "2i", 0.1844, 0.1756, 0.0046], ["N", "2i", 0.2763, 0.2641, 0.9111], ["N", "2i", 0.3665, 0.35, 0.8228], ["N", "2i", 0.3806, 0.165, 0.3528], ["H", "2i", 0.0479, 0.7151, 0.6257], ["H", "2i", 0.0669, 0.7297, 0.2599], ["H", "2i", 0.1005, 0.4891, 0.5734], ["H", "2i", 0.1944, -0.0077, 0.4693], ["H", "2i", 0.3012, 0.4804, 0.0112], ["H", "2i", 0.3648, 0.9129, 0.146], ["H", "2i", 0.3755, 0.2609, 0.6555], ["H", "2i", 0.429, 0.5878, 0.5594], ["H", "2i", 0.4329, 0.6574, 0.7482], ["H", "2i", 0.449, 0.0486, 0.804]], "relaxed_in": "r²SCAN+rVV10", "starting_structure": "a measured one from the Crystallography Open Database"}, "values": {"filled_shells": {"Mn 3d": {"electrons_per_atom": 5.2, "centre_eV": -1.91, "lower_mark_eV": -4.8, "upper_mark_eV": -0.1}, "C 2p": {"electrons_per_atom": 2.4, "centre_eV": -6.22, "lower_mark_eV": -9.5, "upper_mark_eV": -2.9}, "O 2p": {"electrons_per_atom": 4.8, "centre_eV": -5.09, "lower_mark_eV": -9.0, "upper_mark_eV": -2.5}, "N 2p": {"electrons_per_atom": 3.3, "centre_eV": -5.46, "lower_mark_eV": -8.5, "upper_mark_eV": -1.6}, "H 1s": {"electrons_per_atom": 0.6, "centre_eV": -7.31, "lower_mark_eV": -9.8, "upper_mark_eV": -4.7}}, "shares_within_0.3_eV_of_the_valence_band_top_percent": {"Mn 3d": 58, "N 2p": 19, "O 2p": 12, "C 2p": 4, "H 1s": 1, "the rest": 6}, "shares_within_0.3_eV_of_the_conduction_band_bottom_percent": {"C 2p": 72, "N 2p": 10, "O 2p": 10, "Mn 3d": 3, "the rest": 4}, "shares_of_the_highest_filled_state_percent": {"Mn 3d": 53, "N 2p": 25, "O 2p": 9, "C 2p": 5, "H 1s": 1, "the rest": 7}, "shares_of_the_lowest_empty_state_percent": {"C 2p": 72, "N 2p": 12, "O 2p": 9, "Mn 3d": 2, "the rest": 4}, "other_spins_edge_below_the_valence_band_top_eV": 0.12, "other_spins_edge_above_the_conduction_band_bottom_eV": 0.02, "top_and_bottom_have_opposite_spins": true}, "ground_state": {"method": "r²SCAN+rVV10", "program": "our DFT code", "energy_above_hull_meV_per_atom": 233, "magnetic_order": "ferrimagnetic", "kind_of_order_is_decided_in_this_method": false}, "notes_on_the_results": {"notes": ["The remaining notes are on the crystal's structure and ground state.", "Its volume ends 8% smaller than in the measured structure from which it began.", "The magnetic order is undecided, since the lowest states are too close to rank with confidence."]}, "run_times": {"this_property": ["Our DFT code, r²SCAN+rVV10 single point with density of states (67 atoms, 36 k-points, 324-point k-mesh for the density of states, spin-polarised): 6.9 min on 16 vCPUs (AMD EPYC)."]}}